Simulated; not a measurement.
{"step": "O–H → H on another O, sought towards the channel's middle, in a cell of charge +1", "site": "one of the stack's own O atoms", "place": "2.5 Å into the amorphous InGa₃Zn₂O₈ from interface 1, amorphous InGa₃Zn₂O₈ under amorphous HfO₂", "stack": "amorphous HfO₂ on amorphous InGa₃Zn₂O₈", "series": ["a proton's hop in amorphous InGa₃Zn₂O₈, towards the channel's middle, in a stack of amorphous HfO₂ on amorphous InGa₃Zn₂O₈, by its depth at interface 1, amorphous InGa₃Zn₂O₈ under amorphous HfO₂"], "model": "The clean cell has 260 atoms and is 11.0 × 11.0 Å in the plane. It repeats 14 Å of amorphous InGa₃Zn₂O₈ and 12 Å of amorphous HfO₂, with no vacuum. The periodic stack has 14 Å of amorphous InGa₃Zn₂O₈ and 12 Å of amorphous HfO₂, with two abrupt interfaces and no hydrogen. Both glasses were melted and quenched together, with walls to keep their cations from mixing, on the learned potential NEP89, and then annealed on the learned potential PET-MAD, while a restraint kept the layers from polarising along the normal. This one was chosen from 8 that r²SCAN relaxed, by their energies, gaps, built-in fields and odd coordinations. It was quenched as InGaZnO₄, and Ga then replaced half of the In, evenly in depth and on the sites with fewer neighbours. r²SCAN aged it by keeping whichever of 601 local disturbances lowered it, and relaxed its atoms and its period at a fixed area. The glass rearranged on that replacement, with atoms moving by up to 2.3 Å, so a site may have other neighbours than in the InGaZnO₄ stack. It is one model of many possible local structures.", "method": "Plane-wave PAW DFT in our DFT code, with waves that fade out about a cutoff of 510 eV and end at 561, the one k-point (¼, ¼, ¼) and 0.01 eV of Gaussian smearing. A model of springs sketched routes for this step, with its possible partners and the sides from which they meet. A learned potential followed those, and proposed 3 routes. The meta-GGA r²SCAN took a single point at each one's top, and relaxed the ends of each, with all atoms free in a fixed lattice. It ran a climbing-image nudged elastic band of five inner images on 2 of them, and the one with about the lowest top is given, with a preference for the named bonds and for low ends. The screened hybrid HSE06 then relaxed that route's ends and band again. The values in the double range-separated hybrid HISS are single points on HSE06's structures. A charge's periodic images are removed by this study's own solution of Komsa and Pasquarello's model for layered dielectrics. A band edge is the bulk's in the same functional, lined up by the potential in its layer. Every functional's start, top and end were solved with a search for lower electronic states. This is one step at one site of one model, and another mechanism can be lower. The energies have no vibrations, tunnelling or temperature.", "known_errors": "Against 10 measured activation energies of H₂'s reaction with dangling bonds and of the H's loss, with zero-point terms, HSE06 was 0.35 eV off on average (16% of their size). That missed our marks, but beat predicting no change between like cases. The others' mean misses were: HISS 0.36 eV (17%), r²SCAN 0.39 eV (18%). At the Si and Ge of a channel, its barriers counted from H₂ in the gas were on average 0.33 eV too low (21%), and its energies to free an H atom 0.48 eV too high (18%). Some of the measured barriers count from H₂ dissolved in the oxide, which could move that first error by 0.1 eV (6%) either way. Those are all in Si, SiGe, SiC or SiO₂, and no other material's, passivant's or step's energy was checked. In 162 cases drawn at random, a wider search from another seed found a top over 0.1 eV lower in r²SCAN for 11, by up to 1.05 eV (65% of its barrier). In 124 cases, VASP's r²SCAN barrier on the same structures differed by 0.01 eV on average (0.9%).", "notes": ["The two paths differ in whether Ga14–O115 changes, so some of the functionals' spread may come from that."], "conventions": "The reaction energy is the end's less the start's. Each is this route's own local minimum, with the reactants or the products side by side, and their lowest form can lie well under it. Atoms keep their numbers in the clean stack, but for added ones and the site's own H, which follow those, and z runs across the layers. Each near atom is given in one periodic image, so a bond may cross the cell's edge. An IAO charge is an atom's charge in our DFT code's intrinsic atomic orbitals. This thin cell's gap is wider than the bulk's, so it can hold a carrier on atoms that it would leave in a thick layer.", "bonds_in_HSE06": {"broken": ["Ga3–O101", "Ga8–O211", "Ga14–O115", "Zn42–O112", "Zn47–O122", "Zn47–O211", "O227–H261"], "formed": ["Ga3–O78", "Ga21–O227", "Ga36–O102", "Zn42–O101", "Zn47–O101", "Zn47–O260", "Zn51–O95", "O211–H261"]}, "barrier_eV": {"HSE06": 0.41, "HISS": 0.53, "r²SCAN": 0.36}, "reverse_barrier_eV": {"HSE06": 1.41, "HISS": 1.4, "r²SCAN": 1.39}, "reaction_energy_eV": {"HSE06": -1.0, "HISS": -0.87, "r²SCAN": -1.03}, "agreement_of_the_functionals": {"spread_of_the_barrier": "0.17 eV, or 41% of HSE06's barrier", "all_give_the_reaction_energy_one_sign": true}, "paths": {"HSE06": {"distance_along_it_angstrom": [0.0, 1.75, 2.83, 4.03, 5.08, 6.22, 7.3], "uncorrected_energy_eV": [0.0, 0.41, 0.17, -0.06, -0.47, -0.73, -0.98], "lengths_angstrom": {"Ga3–O78": [3.1, 3.1, 3.07, 2.87, 2.18, 1.98, 1.96], "Ga3–O101": [1.93, 1.93, 1.95, 2.09, 2.71, 3.01, 3.08], "Ga8–O211": [2.24, 2.31, 2.78, 3.08, 3.32, 3.31, 2.88], "Ga14–O115": [2.2, 2.2, 2.26, 2.29, 2.35, 2.51, 2.5], "Ga21–O227": [2.57, 2.41, 2.08, 2.04, 2.03, 2.02, 2.02], "Ga36–O102": [2.61, 2.6, 2.6, 2.58, 2.55, 2.44, 2.27], "Zn42–O101": [3.6, 3.54, 3.31, 2.15, 2.01, 2.06, 2.12], "Zn42–O112": [2.25, 2.21, 2.44, 3.53, 3.71, 3.67, 3.6], "Zn47–O101": [3.19, 3.26, 3.11, 3.15, 2.97, 2.19, 1.99], "Zn47–O122": [2.09, 2.15, 2.07, 2.06, 2.06, 2.31, 2.67], "Zn47–O211": [1.97, 2.01, 2.01, 1.99, 2.05, 2.65, 3.26], "Zn47–O260": [3.61, 3.66, 3.43, 3.32, 3.11, 2.56, 2.2], "Zn51–O95": [2.69, 2.62, 2.64, 2.64, 2.44, 2.24, 2.21], "O211–H261": [2.41, 1.21, 0.97, 0.96, 0.96, 0.96, 0.98], "O227–H261": [0.99, 1.23, 2.21, 2.66, 3.34, 3.78, 4.01]}}, "r²SCAN": {"distance_along_it_angstrom": [0.0, 1.74, 2.91, 4.23, 5.3, 6.16, 7.26], "uncorrected_energy_eV": [0.0, 0.36, 0.13, -0.18, -0.65, -0.77, -1.01], "lengths_angstrom": {"Ga3–O78": [3.07, 3.07, 3.03, 2.75, 2.05, 1.98, 1.97], "Ga3–O101": [1.93, 1.93, 1.95, 2.16, 2.83, 2.96, 3.04], "Ga8–O211": [2.18, 2.27, 2.8, 3.19, 3.34, 3.3, 2.83], "Ga21–O227": [2.55, 2.36, 2.06, 2.03, 2.01, 2.01, 2.01], "Ga36–O102": [2.62, 2.62, 2.61, 2.6, 2.54, 2.45, 2.28], "Zn42–O101": [3.6, 3.54, 3.23, 2.07, 2.0, 2.06, 2.11], "Zn42–O112": [2.25, 2.22, 2.54, 3.63, 3.74, 3.69, 3.62], "Zn47–O101": [3.19, 3.25, 3.1, 3.08, 2.84, 2.18, 1.99], "Zn47–O122": [2.09, 2.15, 2.07, 2.05, 2.08, 2.31, 2.66], "Zn47–O211": [1.98, 2.01, 2.01, 1.99, 2.11, 2.65, 3.29], "Zn47–O260": [3.63, 3.67, 3.42, 3.27, 3.03, 2.6, 2.21], "Zn51–O95": [2.6, 2.54, 2.57, 2.54, 2.31, 2.23, 2.2], "O211–H261": [2.41, 1.22, 0.97, 0.96, 0.96, 0.96, 0.98], "O227–H261": [0.99, 1.24, 2.29, 2.9, 3.55, 3.82, 4.02]}}}, "hydrogen's_vibrations_in_r²SCAN": {"moving_atoms_with_all_others_held": ["H261"], "harmonic_modes_per_cm": {"start": [880, 1327, 3100], "top": ["803i", 1395, 1578], "end": [822, 999, 3289]}, "zero_point_energy_to_add_eV": {"barrier": {"H": -0.145, "D": -0.102}, "reverse_barrier": {"H": -0.133, "D": -0.094}, "reaction_energy": {"H": -0.012, "D": -0.009}}}, "rates": {"about": "Estimates as (kT/h) exp(−barrier/kT), with any zero-point term above, and with no entropy or tunnelling. They are for atoms that already lie as at that end, so the supply of a reactant isn't in them. A barrier under 0.15 eV has none, nor has a path with no top between its ends, or an end that is held or that lies over a dip. The isotope ratio is from the harmonic partition functions of the modes above. An error of 0.1 eV is a factor of 18 at 125 °C, and of 6 at 400 °C.", "forward at 125 °C": {"log10_per_second": {"HSE06": 9.6, "HISS": 8.0, "r²SCAN": 10.2}, "spread_in_decades": 2.2, "rate_over_that_with_D_for_every_moving_H": 3.6}, "forward at 400 °C": {"log10_per_second": {"HSE06": 11.2, "HISS": 10.3, "r²SCAN": 11.5}, "spread_in_decades": 1.2, "rate_over_that_with_D_for_every_moving_H": 2.3}, "reverse at 125 °C": {"log10_per_second": {"HSE06": -3.2, "HISS": -3.1, "r²SCAN": -3.0}, "spread_in_decades": 0.2, "rate_over_that_with_D_for_every_moving_H": 3.4}, "reverse at 400 °C": {"log10_per_second": {"HSE06": 3.6, "HISS": 3.7, "r²SCAN": 3.7}, "spread_in_decades": 0.1, "rate_over_that_with_D_for_every_moving_H": 2.2}}, "electrons_in_HSE06": {"gap of amorphous InGa₃Zn₂O₈, eV": 2.86, "start": {"iao_charges": {"H261": 0.37, "O211": -0.92, "O227": -0.73}}, "top": {"iao_charges": {"H261": 0.36, "O211": -0.87, "O227": -0.77}}, "end": {"iao_charges": {"H261": 0.38, "O211": -0.74, "O227": -0.8}}}, "ends_in_HSE06": {"start": [{"atom": "H261", "bonds_angstrom": {"O227": 0.986}}, {"atom": "O211", "bonds_angstrom": {"Ga29": 1.859, "Zn47": 1.968, "Ga8": 2.235, "In26": 2.399}, "bond_angles_degrees": [81.9, 98.8, 110.1, 115.3, 118.8, 122.8]}, {"atom": "O227", "bonds_angstrom": {"H261": 0.986, "Ga12": 1.85, "In26": 2.128}, "bond_angles_degrees": [96.0, 97.1, 132.7]}], "end": [{"atom": "H261", "bonds_angstrom": {"O211": 0.975}}, {"atom": "O211", "bonds_angstrom": {"H261": 0.975, "Ga29": 1.869, "In26": 2.278}, "bond_angles_degrees": [100.8, 117.9, 121.4]}, {"atom": "O227", "bonds_angstrom": {"Ga12": 1.803, "Ga21": 2.02, "In26": 2.081}, "bond_angles_degrees": [96.1, 119.7, 134.6]}]}, "near_atoms_in_HSE06_angstrom": {"start": {"H261": [0.59, 0.23, 1.05], "O211": [-0.56, 0.35, -1.07], "O227": [0.31, -0.57, 1.56], "In26": [-1.68, -0.63, 0.81], "Ga29": [-0.53, 2.12, -0.49], "O197": [1.02, 1.84, 0.87], "O251": [-1.48, 1.57, 1.18], "O112": [2.34, -0.43, -0.16], "Ga8": [1.27, -0.73, -1.75], "Ga12": [1.81, -1.6, 1.21], "Ga21": [-0.05, 1.82, 2.44], "Zn47": [-2.28, -0.04, -1.94], "O119": [0.05, -2.1, -2.05], "Ga20": [2.86, 1.39, 0.74], "O95": [-1.92, -2.63, 0.2], "O105": [-3.4, -0.61, -0.47], "O196": [1.02, -3.22, 1.08], "O253": [1.8, 0.61, -2.87], "O85": [-0.26, 0.85, 3.91], "O121": [-2.19, 3.07, -0.7], "O68": [-2.02, -0.86, -3.62], "O191": [-2.78, -0.63, 2.55], "O212": [3.11, -1.98, 2.39], "Ga18": [-0.69, -2.09, -3.78], "Zn51": [-0.62, -3.74, 2.27], "Zn42": [4.08, -1.45, -1.15], "Ga3": [-3.72, -2.62, -0.58], "O122": [-3.35, 1.4, -3.0], "O77": [-0.83, 1.59, -4.63], "Ga40": [-2.48, 0.58, -4.63], "O101": [-3.85, -2.76, -2.5], "O115": [1.16, -4.99, -1.73], "O260": [5.13, 0.13, -1.64], "Ga14": [-0.48, 4.8, -2.55], "O78": [-4.35, -3.27, 2.39], "Ga36": [3.23, -3.22, -5.44], "O102": [1.01, -3.54, -6.77]}, "top, those over 0.1 Å from the start": {"H261": [0.0, 0.0, 0.0], "O211": [-0.35, 0.44, -1.07], "O227": [0.16, -0.47, 1.13], "In26": [-1.87, -0.73, 1.11], "Ga29": [-0.46, 2.22, -0.49], "O197": [1.05, 2.04, 0.79], "Ga8": [1.46, -0.77, -1.84], "Ga12": [1.68, -1.49, 1.21], "Ga21": [0.0, 1.64, 2.29], "Zn47": [-2.16, -0.02, -1.81], "O196": [0.95, -3.18, 1.15], "O253": [1.91, 0.61, -2.92], "O85": [-0.25, 0.63, 3.75], "O68": [-1.94, -0.81, -3.51], "O191": [-3.03, -0.62, 2.75], "O212": [3.01, -1.89, 2.38], "Zn51": [-0.73, -3.83, 2.27]}, "end, those over 0.1 Å from the start": {"H261": [-1.0, 0.21, -1.9], "O211": [-0.61, 0.44, -1.04], "O227": [0.32, -0.41, 1.84], "In26": [-1.49, -0.56, 0.81], "Ga29": [-0.5, 2.22, -0.46], "O197": [1.05, 2.06, 0.76], "Ga8": [1.82, -0.89, -1.8], "Ga12": [1.71, -1.44, 1.35], "Ga21": [0.11, 1.54, 2.36], "Zn47": [-3.36, -0.94, -2.11], "O119": [0.38, -2.1, -2.02], "Ga20": [2.8, 1.33, 0.65], "O95": [-1.7, -2.71, 0.57], "O105": [-3.36, -0.87, -0.18], "O253": [1.9, 0.58, -2.88], "O85": [-0.25, 0.97, 4.05], "O121": [-2.14, 3.18, -0.78], "O68": [-1.84, -0.64, -3.22], "O191": [-2.66, -0.6, 2.57], "Ga18": [-0.61, -1.97, -3.62], "Zn42": [4.99, -2.18, -1.7], "Ga3": [-3.64, -2.74, 0.39], "O122": [-3.43, 1.5, -3.19], "O77": [-0.76, 1.69, -4.57], "Ga40": [-2.35, 0.63, -4.5], "O101": [-4.18, -2.67, -2.65], "O115": [1.32, -4.85, -1.66], "O260": [5.59, -0.19, -1.81], "Ga14": [-0.58, 4.81, -2.56], "O78": [-4.16, -3.16, 2.23], "Ga36": [3.03, -3.22, -5.55], "O102": [1.06, -3.47, -6.64]}}, "other_routes_in_r²SCAN": ["Its top lies 0.07 eV under the given one's."], "run_times": ["r²SCAN relaxation in our DFT code (260 atoms): 227 s on 16 vCPUs (AMD EPYC).", "r²SCAN single point with a search for lower states in our DFT code, 4 runs (260 to 261 atoms): 201 to 323 s each on 32 vCPUs (AMD EPYC).", "sketches of the reaction's routes from a model of springs: 6 s on 2 vCPUs (AMD EPYC).", "searches for saddles and their ends with a learned potential, and not DFT (261 atoms): 14 s on one shared H100.", "r²SCAN single point in our DFT code, 3 runs (261 atoms): 85 to 110 s each on 16 vCPUs (AMD EPYC).", "r²SCAN relaxation of a reaction's end in our DFT code, 6 runs (261 atoms): 211 to 384 s each on 16 vCPUs (AMD EPYC, Intel Xeon).", "r²SCAN elastic band in our DFT code, 2 runs (261 atoms): 975 to 1,243 s each on 32 vCPUs (AMD EPYC, Intel Xeon).", "HSE06 relaxation in our DFT code (260 atoms): 405 s on 32 vCPUs (AMD EPYC).", "HSE06 single point with a search for lower states in our DFT code (260 atoms): 1,134 s on 32 vCPUs (AMD EPYC).", "HSE06 relaxation of a reaction's end in our DFT code (261 atoms): 24 s on one H100.", "HSE06 relaxation of a reaction's end in our DFT code (261 atoms): 21 s on one H200.", "HSE06 elastic band in our DFT code (261 atoms): 151 s on one H100.", "HSE06 single point with a search for lower states in our DFT code, 3 runs (261 atoms): 59 to 65 s each on one H200.", "HISS single point with a search for lower states in our DFT code, 2 runs (261 atoms): 80 to 86 s each on one H200.", "HISS single point with a search for lower states in our DFT code (260 atoms): 1,857 s on 32 vCPUs (Intel Xeon).", "HISS single point with a search for lower states in our DFT code (261 atoms): 91 s on one H100.", "r²SCAN displacements of hydrogen in our DFT code, 3 runs (261 atoms): 308 to 467 s each on 16 vCPUs (AMD EPYC, Intel Xeon)."]}